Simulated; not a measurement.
{"step": "Al(CH3CH(CH2)CH3)* + H* → Al* + CH3CH(CH3)CH3*", "abbreviations": {"CH3CH(CH2)CH3": "isobutyl, C4H9"}, "face": "Al₃Sc(111)", "about": "Part of a network of reactions for the thermal atomic layer deposition of Al3Sc on itself. The slab was cut from the crystal at rev-vdW-DF2's lattice (a = 4.094 Å), and is 7.3 Å thick, with its lowest 50% of atoms held and Al and Sc outermost. In rev-vdW-DF2 it had the lowest surface energy of 9 endings of 5 low-index faces that aren't polar, each in its smallest cell, at chemical potentials midway between those of the film's equilibria with its two neighbouring solids. In rev-vdW-DF2's tests of this slab with Cl, CO and an adatom, a finer k-mesh than the energies' moved an energy of adsorption by up to 0.03 eV (2.3%), a wider cell (where the site was the same) by 0.04 eV (2.8%), and more held layers by 0.11 eV (7.6%), where the percentages are of those energies' mean size.", "method": "Plane-wave PAW DFT in our DFT code. rev-vdW-DF2 made the structures and vibrations, from starts that learned potentials proposed, and r²SCAN+rVV10, optB88-vdW and RPBE are single points on those structures. optB88-vdW is close kin to rev-vdW-DF2, so their agreement shows little, and RPBE has no dispersion, so it binds large fragments too weakly. A star marks what is adsorbed. Each fragment is alone in its cell on a clean face, where a film that grows is crowded and rough. Energies are electronic, with no zero-point energy unless they say so. The slab is Al48Sc16, with its lowest 32 atoms held, in a cell of 1.16 nm² by 27.5 Å, with a dipole correction. Its k-mesh is 2×2 shifted for structures and 3×3 shifted for energies, which are extrapolated from a Gaussian smearing of 0.2 eV. Each energy had a search for lower electronic states. rev-vdW-DF2's also tested for a magnet, and the other methods have spin only where it found one. Wavenumbers are with the slab held still, so by the reduced mass the stretch of a bond to one of its atoms is too low, by up to about half where that atom is much the lighter. Reactants and products are each at their lowest found, and apart, from runs that aren't among those timed here. Atoms count as bonded within 1.22 times the sum of their covalent radii plus 0.1 Å, and hollows of different stacking aren't told apart.", "search": "The learned potential PET-MAD began 18 scans and 40 guesses with the bonds half made, and refined the lowest, which it also tried at 24 other places. Another learned potential climbed from 32 copies of the lowest tops. DFT tried 4 of the lowest paths, and a lower one may exist. Moves between sites and conformers are taken to be faster than the step. One calculator jumped between all these structures, which is the likely cause of any warning on its trajectory's energy.", "known_errors": ["Against 15 barriers of small molecules on Ru, Rh, Ir and NiAl, derived from measurements (three are those of functionals that match molecular beams, one of them RPBE), the mean absolute error was 0.41 eV (46% of the mean size) in rev-vdW-DF2, 0.50 (55%) in r²SCAN+rVV10, 0.35 (39%) in optB88-vdW and 0.16 (18%) in RPBE. On average rev-vdW-DF2 put the 7 from the gas 0.56 eV (77%) too low, the 5 splittings on the surface 0.29 eV (31%) too low and the 3 recombinations 0.28 eV (22%) too high. In rev-vdW-DF2, 29 differences between them of over 0.2 eV (0.87 on average) were 58% off, and 86% had the right sign. So rev-vdW-DF2 missed our pass mark (0.2 eV and 25%, with differences under 50% off and 85% right in sign). RPBE met it. Trends between faces are barely tested. No measured case had a halogen, a precursor or a large ligand, or was on Mo or a silicide.", "In all 26 whole reactions that were checked against tabulated enthalpies (of metal halides, carbonyls and RuO₄), all four methods put the way from the gaseous precursor to the film too far uphill, by a mean 1.6 to 1.9 eV a molecule (47% to 57% of the mean size). Their spread doesn't show this error, and how it's shared among the steps is unknown.", "A random 162 steps were searched again on PET-MAD alone, about three times as hard and from another seed. In rev-vdW-DF2 its top was over 0.1 eV lower (about 14% of a typical barrier) in 24, and that much higher in 11. Only 10 of the lower ones were converged saddles that lead to the products, and those were at most 0.5 eV lower.", "As a test of the program alone, VASP made r²SCAN+rVV10 single points on the same structures for 1099 steps of smaller fragments without spin. Its barriers differed from our DFT code's by a mean 0.004 eV (0.6% of their mean size), and by at most 0.03."], "outcome": "The top is a saddle that was converged on DFT's forces, with a negative curvature along its mode. DFT relaxations from its two sides gave the structures before and after it. Those could stop at 0.05 eV/Å, so either may be a shelf and no true minimum.", "top_above_the_reactants_eV": {"rev-vdW-DF2": 1.96, "r²SCAN+rVV10": 1.99, "optB88-vdW": 2.04, "RPBE": 2.04, "range": "0.08 eV, 4% of their mean size (0.08 eV without RPBE)"}, "reaction_energy_eV": {"rev-vdW-DF2": 0.12, "r²SCAN+rVV10": 0.21, "optB88-vdW": 0.12, "RPBE": 0.04, "range": "0.17 eV, 139% of their mean size (0.09 eV without RPBE)", "signs": "agree"}, "rates": {"about": "By transition-state theory, at kT/h over the highest in free energy of the top and the two sides, with no tunnelling, diffusion or count of equivalent paths. Where two fragments meet, a constant is per site, and is to be multiplied by both coverages. The adsorbate's atoms vibrate harmonically on a rigid slab, with imaginary modes and those under 50 cm⁻¹ raised to that, which understates the entropy of what is loosely bound.", "°C": [200, 300, 400], "forward": {"rev-vdW-DF2_zero_point_change_to_the_top_eV": -0.04, "rev-vdW-DF2_prefactor_over_the_top_at_300_°C_per_s": "6.2e+12", "log10_rate_constant_per_s": {"rev-vdW-DF2": [-7.8, -4.1, -1.6], "r²SCAN+rVV10": [-8.1, -4.4, -1.8], "optB88-vdW": [-8.6, -4.8, -2.2], "RPBE": [-8.6, -4.8, -2.1], "range": [0.8, 0.7, 0.6], "range_without_RPBE": [0.8, 0.7, 0.6]}}, "backward": {"rev-vdW-DF2_zero_point_change_to_the_top_eV": -0.16, "rev-vdW-DF2_prefactor_over_the_top_at_300_°C_per_s": "5.6e+11", "log10_rate_constant_per_s": {"rev-vdW-DF2": [-6.1, -3.0, -0.8], "r²SCAN+rVV10": [-5.5, -2.4, -0.3], "optB88-vdW": [-6.9, -3.7, -1.3], "RPBE": [-7.8, -4.4, -2.0], "range": [2.3, 2.0, 1.7], "range_without_RPBE": [1.4, 1.3, 1.0]}}}, "in_rev-vdW-DF2": {"apart": {"Al(CH3CH(CH2)CH3)*": "Al to 3 Al", "H*": "H to 2 Al and 1 Sc", "Al*": "Al to 3 Al", "CH3CH(CH3)CH3*": "no bond to the slab"}, "along_the_path": {"before": {"eV_against_the_top_on_the_structures_mesh": -1.52, "parting_Al1–C2_Å": 1.99, "forming_C2–H15_Å": 2.9, "bonded": "Al to 3 Al; H to 1 Al and 1 Sc"}, "top": {"eV_against_the_top_on_the_structures_mesh": 0.0, "parting_Al1–C2_Å": 2.23, "forming_C2–H15_Å": 1.54, "bonded": "Al to 3 Al"}, "after": {"eV_against_the_top_on_the_structures_mesh": -1.75, "parting_Al1–C2_Å": 4.11, "forming_C2–H15_Å": 1.1, "bonded": "Al to 3 Al"}}, "at_the_top": {"bonds_to_the_slab_Å": {"Al1–Al(s)": [2.54, 2.54, 2.64]}, "own_bonds_Å": {"Al1–C2": 2.23, "C2–C5": 1.53, "C5–C7": 1.53, "C5–C11": 1.53, "Al1–H15": 1.73}, "bader_charge_e": "not given, as its basins were doubtful", "work_function_eV": {"clean": 4.43, "with_it": 3.65}, "largest_move_of_a_slab_atom_Å": 0.4, "wavenumbers_cm-1": "1368i 49 52 78 102 113 175 198 220 245 298 344 370 389 447 633 706 784 896 938 945 961 1029 1110 1162 1172 1271 1302 1317 1351 1367 1423 1438 1446 1458 1513 2787 2877 2891 2918 2949 2962 2983 3005 3008", "structure_Å": "Al1 0.00 0.00 1.45; C2 -0.42 -1.22 3.26; H3 -0.07 -2.27 3.33; H4 0.36 -0.62 3.77; C5 -1.80 -1.03 3.90; H6 -1.76 -1.53 4.89; C7 -2.90 -1.72 3.09; H8 -3.85 -1.76 3.65; H9 -3.13 -1.11 2.19; H10 -2.64 -2.74 2.80; C11 -2.13 0.45 4.13; H12 -1.36 0.94 4.75; H13 -2.21 0.99 3.18; H14 -3.10 0.55 4.65; H15 -0.58 -1.60 1.77; Al(s) 0.03 -2.09 -0.16; Al(s) -1.75 0.85 -0.19; Al(s) 1.80 0.81 -0.14"}}, "run_times": ["a search for a fragment's poses with the learned potential PET-MAD (78 atoms): 659 s on 16 vCPUs (AMD EPYC).", "a search for a step's saddles with the learned potential PET-MAD (79 atoms): 2,082 s on 16 vCPUs (Intel Xeon).", "rev-vdW-DF2 search for a saddle and its ends in our DFT code, with the learned potential PET-MAD choosing the steps, 2 runs (79 atoms): 333 to 537 s each on 16 vCPUs (AMD EPYC).", "rev-vdW-DF2 relaxation of a slab in our DFT code (64 atoms): 17 s on 16 vCPUs (AMD EPYC).", "rev-vdW-DF2 single point on a slab in our DFT code, with a search for lower electronic states, 3 runs (64 to 79 atoms): 16 to 246 s each on 16 vCPUs (AMD EPYC).", "r²SCAN+rVV10 single point on a slab in our DFT code, with a search for lower electronic states, 2 runs (64 to 79 atoms): 81 to 87 s each on 16 vCPUs (AMD EPYC).", "optB88-vdW single point on a slab in our DFT code, with a search for lower electronic states, 2 runs (64 to 79 atoms): 23 to 28 s each on 16 vCPUs (AMD EPYC).", "RPBE single point on a slab in our DFT code, with a search for lower electronic states, 2 runs (64 to 79 atoms): 18 to 19 s each on 16 vCPUs (AMD EPYC).", "searches for saddles and their ends with a learned potential, and not DFT (79 atoms): 12 s on one shared H100.", "rev-vdW-DF2 force constants of an adsorbate by finite differences in our DFT code, 3 runs (79 atoms): 310 to 365 s each on 16 vCPUs (AMD EPYC)."]}